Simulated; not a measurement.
{"material": "amorphous Ta₀.₆Al₀.₄O₁.₈N₀.₂ on 4H-SiC", "family": "amorphous insulators on GaN and silicon carbide", "design": {"channel": "4H-SiC", "host": "Ta", "guest": "Al", "share": 0.4, "nitrogen": 0.1}, "what": "one cell of amorphous Ta₀.₆Al₀.₄O₁.₈N₀.₂", "formula": "Al14Ta21N7O63", "method": "Quenched from the melt with the learned potential PET-MAD, which also gave the vibrations, and relaxed with its cell in r²SCAN (our DFT code). The gap with vibrations is from one snapshot, so its difference from the gap at rest is noisy. A gap is at Γ. It passes over one filled level for every 20 anions, and up to as many empty ones that are spread over fewer than ten atoms. The optical permittivity is from r²SCAN in VASP.", "check_against_measurements": {"summary": "Barriers for holes were compared with 18 photoemission values from three groups, mostly of simple oxides on GaN. A change of insulator within one group's values was 0.63 eV off, against 1.03 eV for predicting no change, but among the metal oxides alone it was hardly better than predicting no change. Barriers for electrons failed the same check (1.6 eV off, no better than no change), and oxynitrides, the interface's own dipole and the other properties are unchecked.", "properties": {"barrier for holes": {"bar": "missed, with an error in a change of 0.63 eV, where 0.5 was allowed and predicting no change gives 1.03", "least_change_taken_as_resolved": "0.65 eV"}}, "failed": {"barrier for electrons": "an error in a change of 1.63 eV, against a bar of 0.50 and 1.60 for predicting no change"}}, "known_limit": "Against 12 measured cases on GaN and SiC, ten of this method's conduction edges were within about 0.8 eV, as often high as low. MgO's was about 3 eV too low, and that of an oxide of Al and Ti 1.5 eV too high. So a change in the barrier for electrons between insulators was no better than predicting none.", "caveats": ["By our own rule, a cell is partly crystallised if its cations' strongest Bragg peak is over half a perfect crystal's. Glassy ones have 0.15 to 0.4 of it, and some lie between.", "The hybrid's gaps of these glasses can miss those of real films by about 2 eV either way. Silica's is 9.9 eV against a measured 8.9 (Afanas'ev and Stesmans, 2000), and MgO's barriers on GaN are 2.3 eV for holes and 0.1 for electrons, against a measured 1.2 and 2.8 (Supardan and colleagues, 2019)."], "quench_ps": 14.4, "partly_crystallised": false, "density_g_cm3": 5.99, "optical_permittivity_zz": 3.739, "gap_ev": {"r2scan": 3.511, "hse06": 4.471, "dielectric_dependent_pbe0": 5.388, "dielectric_dependent_pbe0_with_vibrations": 4.96}, "cations": {"Al": {"anions_around": 4.357, "median_bond_angstrom": 1.808}, "Ta": {"anions_around": 5.476, "median_bond_angstrom": 1.952}}, "largest_force_left_ev_angstrom": 0.025, "structure_from_learned_potential": {"lattice_angstrom": [[11.51, 0.0, 0.0], [0.0, 11.51, 0.0], [0.0, 0.0, 11.51]], "sites_fractional": [["Al", 0.6224, 0.1994, 0.878], ["O", 0.1258, 0.8152, 0.1524], ["O", 0.4995, 0.1155, 0.8403], ["Al", 0.4032, 0.1284, 0.4329], ["O", 0.636, 0.811, 0.1732], ["O", 0.3491, 0.1535, 0.0263], ["O", 0.0914, 0.0822, 0.4064], ["O", 0.384, 0.9179, 0.7732], ["O", 0.3749, 0.0412, 0.3108], ["O", 0.4965, 0.4567, 0.1027], ["O", 0.5911, 0.2437, 0.0191], ["O", 0.2052, 0.9768, 0.9431], ["O", 0.0988, 0.6427, 0.3291], ["O", 0.6661, 0.7661, 0.396], ["Ta", 0.5838, 0.5679, 0.022], ["Al", 0.613, 0.8137, 0.5253], ["Ta", 0.596, 0.8527, 0.02], ["O", 0.9246, 0.2614, 0.7191], ["Al", 0.1242, 0.4754, 0.6664], ["Ta", 0.0069, 0.3848, 0.0474], ["N", 0.0952, 0.8453, 0.8106], ["Al", 0.3243, 0.7055, 0.0748], ["Ta", 0.8668, 0.0192, 0.9723], ["O", 0.4662, 0.7861, 0.5674], ["O", 0.8817, 0.7299, 0.2635], ["O", 0.4609, 0.9323, 0.9876], ["O", 0.7203, 0.0853, 0.2991], ["Ta", 0.2696, 0.9392, 0.2381], ["N", 0.2595, 0.1235, 0.7784], ["O", 0.1775, 0.3651, 0.7552], ["O", 0.2886, 0.7216, 0.6867], ["O", 0.8661, 0.3457, 0.117], ["Ta", 0.6819, 0.1002, 0.4558], ["Al", 0.1832, 0.7146, 0.8029], ["O", 0.6864, 0.7552, 0.6436], ["Ta", 0.6083, 0.4553, 0.7217], ["O", 0.2053, 0.4781, 0.5434], ["N", 0.1712, 0.0537, 0.1591], ["O", 0.9093, 0.2123, 0.3104], ["Ta", 0.3409, 0.4239, 0.479], ["Al", 0.0683, 0.9688, 0.5114], ["O", 0.0503, 0.2928, 0.49], ["Al", 0.1733, 0.5454, 0.2455], ["Ta", 0.759, 0.7892, 0.781], ["Ta", 0.7939, 0.2167, 0.2057], ["Ta", 0.0243, 0.0897, 0.2321], ["O", 0.7966, 0.3779, 0.457], ["Ta", 0.3651, 0.046, 0.9011], ["N", 0.9681, 0.4672, 0.63], ["O", 0.2981, 0.2412, 0.439], ["Ta", 0.1191, 0.9998, 0.7802], ["Ta", 0.3462, 0.8975, 0.625], ["Al", 0.3821, 0.4474, 0.2163], ["Ta", 0.3129, 0.2822, 0.7641], ["O", 0.3408, 0.317, 0.1486], ["O", 0.9986, 0.0335, 0.6415], ["O", 0.5468, 0.1897, 0.4491], ["O", 0.7627, 0.515, 0.7258], ["O", 0.71, 0.9695, 0.007], ["O", 0.8945, 0.6999, 0.7901], ["O", 0.1861, 0.9422, 0.6124], ["O", 0.129, 0.2466, 0.2496], ["O", 0.9611, 0.8942, 0.0015], ["N", 0.7992, 0.1585, 0.5634], ["O", 0.9841, 0.0754, 0.8543], ["O", 0.9673, 0.9462, 0.2622], ["O", 0.8074, 0.9434, 0.7756], ["O", 0.0744, 0.4931, 0.1401], ["Ta", 0.9108, 0.322, 0.5576], ["O", 0.3019, 0.5808, 0.1639], ["O", 0.4094, 0.567, 0.5046], ["O", 0.2603, 0.4477, 0.3265], ["O", 0.3984, 0.0262, 0.5468], ["O", 0.7073, 0.6007, 0.1201], ["O", 0.1941, 0.8716, 0.3646], ["O", 0.6266, 0.4867, 0.895], ["O", 0.2225, 0.7267, 0.9578], ["O", 0.6746, 0.3143, 0.268], ["O", 0.4737, 0.417, 0.3465], ["O", 0.6018, 0.4336, 0.5559], ["O", 0.7675, 0.1416, 0.8568], ["O", 0.9998, 0.8438, 0.4605], ["O", 0.1188, 0.2739, 0.0244], ["Al", 0.1175, 0.852, 0.9945], ["Ta", 0.9191, 0.5381, 0.7707], ["O", 0.3837, 0.3396, 0.625], ["O", 0.4869, 0.5659, 0.728], ["O", 0.0988, 0.5899, 0.7672], ["N", 0.6611, 0.7495, 0.9068], ["Al", 0.4116, 0.65, 0.6293], ["O", 0.6139, 0.3012, 0.7617], ["Ta", 0.7255, 0.7014, 0.2617], ["Al", 0.1514, 0.2263, 0.398], ["Ta", 0.0397, 0.7921, 0.3083], ["Al", 0.2272, 0.2101, 0.1234], ["N", 0.896, 0.1135, 0.104], ["O", 0.356, 0.8273, 0.1616], ["O", 0.4708, 0.6891, 0.0212], ["O", 0.6863, 0.5544, 0.3368], ["Al", 0.4461, 0.2908, 0.0334], ["O", 0.6382, 0.963, 0.5204], ["O", 0.3906, 0.3387, 0.8938], ["Ta", 0.8625, 0.1113, 0.7139], ["Ta", 0.6392, 0.4159, 0.394], ["O", 0.9514, 0.4526, 0.9075]]}, "structure_after_r2scan": {"lattice_angstrom": [[10.905, -0.198, -0.064], [-0.198, 11.901, 0.214], [-0.064, 0.214, 11.293]], "sites_fractional": [["Al", 0.6217, 0.216, 0.8631], ["O", 0.1597, 0.8022, 0.1498], ["O", 0.4807, 0.1588, 0.8168], ["Al", 0.4223, 0.1375, 0.4237], ["O", 0.629, 0.7926, 0.1977], ["O", 0.3433, 0.1724, 0.0119], ["O", 0.0899, 0.0795, 0.4138], ["O", 0.4066, 0.9344, 0.773], ["O", 0.3924, 0.0535, 0.2985], ["O", 0.4878, 0.4599, 0.087], ["O", 0.5998, 0.2428, 0.0218], ["O", 0.2208, 0.9656, 0.9518], ["O", 0.1104, 0.6462, 0.3498], ["O", 0.6905, 0.7346, 0.4183], ["Ta", 0.5853, 0.5829, 0.0084], ["Al", 0.6305, 0.8253, 0.5137], ["Ta", 0.558, 0.8397, 0.0509], ["O", 0.945, 0.2365, 0.7312], ["Al", 0.1307, 0.4677, 0.6809], ["Ta", 0.9972, 0.3887, 0.0518], ["N", 0.0965, 0.8441, 0.8127], ["Al", 0.3009, 0.7144, 0.0965], ["Ta", 0.8619, 0.997, 0.9873], ["O", 0.4711, 0.8008, 0.5479], ["O", 0.8975, 0.7223, 0.2617], ["O", 0.4913, 0.9756, 0.9887], ["O", 0.655, 0.0955, 0.2451], ["Ta", 0.2841, 0.9534, 0.2252], ["N", 0.2486, 0.1205, 0.776], ["O", 0.1878, 0.3644, 0.7756], ["O", 0.2933, 0.737, 0.6791], ["O", 0.8568, 0.3227, 0.1075], ["Ta", 0.7138, 0.1087, 0.4221], ["Al", 0.1849, 0.7193, 0.7981], ["O", 0.6835, 0.7898, 0.6561], ["Ta", 0.6069, 0.4694, 0.7078], ["O", 0.2213, 0.4791, 0.5606], ["N", 0.1675, 0.0587, 0.1626], ["O", 0.864, 0.1429, 0.3426], ["Ta", 0.3597, 0.4331, 0.4825], ["Al", 0.0638, 0.9691, 0.5181], ["O", 0.0555, 0.2866, 0.4948], ["Al", 0.1609, 0.5396, 0.2672], ["Ta", 0.7479, 0.7911, 0.8048], ["Ta", 0.7245, 0.2037, 0.1445], ["Ta", 0.0026, 0.0846, 0.2399], ["O", 0.7898, 0.3543, 0.47], ["Ta", 0.3657, 0.0523, 0.902], ["N", 0.965, 0.4491, 0.6458], ["O", 0.3098, 0.238, 0.4331], ["Ta", 0.1145, 0.9979, 0.7785], ["Ta", 0.3605, 0.9084, 0.6228], ["Al", 0.3719, 0.45, 0.2106], ["Ta", 0.3241, 0.276, 0.7717], ["O", 0.3315, 0.3184, 0.1498], ["O", 0.9858, 0.0181, 0.6459], ["O", 0.5736, 0.2044, 0.4319], ["O", 0.7565, 0.5456, 0.6835], ["O", 0.7123, 0.9296, 0.0323], ["O", 0.8814, 0.6964, 0.8137], ["O", 0.1933, 0.9498, 0.6124], ["O", 0.1043, 0.2376, 0.2493], ["O", 0.9658, 0.8816, 0.0191], ["N", 0.7873, 0.1519, 0.5804], ["O", 0.9868, 0.0618, 0.8681], ["O", 0.9768, 0.9328, 0.2599], ["O", 0.8039, 0.9405, 0.8087], ["O", 0.0549, 0.4875, 0.1624], ["Ta", 0.9161, 0.3073, 0.5752], ["O", 0.2906, 0.5824, 0.1784], ["O", 0.4057, 0.5859, 0.477], ["O", 0.2503, 0.4361, 0.3372], ["O", 0.4218, 0.0324, 0.5386], ["O", 0.709, 0.5991, 0.118], ["O", 0.2164, 0.8791, 0.3577], ["O", 0.639, 0.5079, 0.8814], ["O", 0.2193, 0.7188, 0.956], ["O", 0.6803, 0.3155, 0.2485], ["O", 0.4736, 0.4207, 0.3333], ["O", 0.5681, 0.4316, 0.5407], ["O", 0.7518, 0.1318, 0.8681], ["O", 0.0112, 0.8377, 0.4695], ["O", 0.1106, 0.2849, 0.0204], ["Al", 0.1201, 0.8411, 0.9883], ["Ta", 0.9144, 0.5456, 0.7689], ["O", 0.3851, 0.3321, 0.6288], ["O", 0.481, 0.5753, 0.7065], ["O", 0.0958, 0.594, 0.7596], ["N", 0.6314, 0.7464, 0.924], ["Al", 0.4076, 0.6644, 0.6041], ["O", 0.6525, 0.3253, 0.7601], ["Ta", 0.7339, 0.6842, 0.2723], ["Al", 0.1539, 0.2218, 0.3986], ["Ta", 0.0557, 0.7912, 0.3199], ["Al", 0.2143, 0.2115, 0.1206], ["N", 0.8755, 0.1067, 0.1093], ["O", 0.3871, 0.8466, 0.1434], ["O", 0.4549, 0.6876, 0.0416], ["O", 0.7077, 0.5331, 0.3378], ["Al", 0.4419, 0.3114, 0.0325], ["O", 0.6729, 0.9625, 0.4656], ["O", 0.419, 0.3572, 0.8843], ["Ta", 0.8528, 0.1021, 0.7272], ["Ta", 0.6432, 0.3952, 0.387], ["O", 0.9327, 0.462, 0.9099]]}, "run_times": ["r²SCAN and HSE06 on the channel's crystal in our DFT code (8 atoms): 8 s on 16 vCPUs (Intel Xeon).", "melt, quench and vibrations of the glass with PET-MAD, 6 runs (105 atoms): 2,579 to 3,092 s each on 4 vCPUs (AMD EPYC).", "r²SCAN relaxation of the glass in our DFT code, 6 runs (105 atoms): 155 to 717 s each on 16 vCPUs (AMD EPYC, Intel Xeon).", "levels of the glass in our DFT code, once with HSE06 and twice with dielectric-dependent PBE0, 6 runs (105 atoms): 257 to 639 s each on 16 vCPUs (AMD EPYC, Intel Xeon).", "melt and quench of the insulator on the channel with PET-MAD, 10 runs (279 atoms): 1,006 to 2,293 s each on 16 vCPUs (AMD EPYC).", "r²SCAN relaxation of the stack in our DFT code, 10 runs (375 atoms): 173 to 444 s each on 16 vCPUs (AMD EPYC, Intel Xeon)."]}